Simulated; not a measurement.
{"formula": "Ca2Fe12P7", "space_group": "Pm", "property": "magnetic ground state among collinear orders", "method": {"name": "r²SCAN", "program": "dft", "known_error": "On metals of V to Ni other than oxides and halides in our tests, it told rightly whether a magnet has a net moment or is an antiferromagnet in 82 of 96, made strong magnets' net moments 14% too large on average, and gave moments to 13 of 22 that have no magnetic order. Its competing phases and elements may have used any of our builds. Put on one zero, their energies agreed within 0.13 meV per atom in nine of ten, but about one magnetic run in fifty ended in another state."}, "notes": ["The moments are spins alone, and a site's is that within a sphere whose radius is about 0.4 of its atom's shortest bond.", "A label such as Fe2 counts that element's sites, in the structure's order.", "Moments that are too large can reverse the polarisation's sign, as they do in iron.", "r²SCAN puts the magnetic metals Cr, Fe and Co too low in energy beside many of their compounds, so one that has been made can seem unstable, most of all where that element is among its competing phases.", "In our tests r²SCAN made most magnetic metals' net moments too large, a few by over half. A weak moment can be several times too large, and even a large one may not be real."], "caution": "Some of these results are doubtful; see the notes after them.", "structure": {"cell": {"a": 9.325, "b": 3.544, "c": 9.474, "beta": 119.36}, "sites": [["Ca", "1a", 0, 0, 0], ["Ca", "1b", 0.333, 0.5, 0.6639], ["Fe", "1a", 0.0915, 0, 0.7096], ["Fe", "1a", 0.2885, 0, 0.3759], ["Fe", "1a", 0.4043, 0, 0.1715], ["Fe", "1a", 0.6157, 0, 0.8992], ["Fe", "1a", 0.7857, 0, 0.6057], ["Fe", "1a", 0.8257, 0, 0.2194], ["Fe", "1b", 0.0547, 0.5, 0.2851], ["Fe", "1b", 0.2313, 0.5, 0.9399], ["Fe", "1b", 0.5315, 0.5, 0.4269], ["Fe", "1b", 0.5741, 0.5, 0.1262], ["Fe", "1b", 0.7078, 0.5, 0.7649], ["Fe", "1b", 0.8944, 0.5, 0.4745], ["P", "1a", 0.0792, 0, 0.4559], ["P", "1a", 0.378, 0, 0.9222], ["P", "1a", 0.5419, 0, 0.6165], ["P", "1a", 0.6711, 0, 0.3391], ["P", "1b", 0.2604, 0.5, 0.1999], ["P", "1b", 0.7851, 0.5, 0.0442], ["P", "1b", 0.9519, 0.5, 0.7518]], "relaxed_in": "r²SCAN", "starting_structure": "a guess, made by putting other elements into another crystal's structure, and relaxing or resizing it with learned potentials"}, "values": {"magnetic_order": "ferrimagnetic", "kind_of_order_is_decided_in_this_method": false, "net_moment_μB_per_formula_unit": 0.17, "magnetisation_T": 0.007, "site_moments_μB": {"Fe2": -2.54, "Fe4": 2.3, "Fe1": 2.62, "Fe6": -2.2, "Fe5": 2.17, "Fe3": -1.52, "Fe11": 2.38, "Fe8": 2.1, "Fe7": -2.44, "Fe10": -2.84, "Fe12": 2.91, "Fe9": -2.79, "P7": -0.03}, "spin_polarisation_at_fermi_level_percent": -31, "list_of_orders": [{"order": "spins opposed in 1/3 of the Fe–Fe pairs at 2.55 Å, 1/3 at 2.70 Å, none at 3.98 Å and all at 4.03 Å", "energy_meV_per_magnetic_atom": -76}, {"order": "spins opposed in 2/3 of the Fe–Fe pairs at 2.55 Å, 1/3 at 2.70 Å, 1/3 at 3.98 Å and 2/3 at 4.03 Å", "energy_meV_per_magnetic_atom": -70}, {"order": "the ground state's order (spins opposed in 1/3 of the Fe–Fe pairs at 2.55 Å, none at 2.70 Å, 1/3 at 3.98 Å and all at 4.03 Å)", "energy_meV_per_magnetic_atom": -66}, {"order": "spins opposed in 2/3 of the Fe–Fe pairs at 2.55 Å, none at 2.70 Å, 2/3 at 3.98 Å and 2/3 at 4.03 Å", "energy_meV_per_magnetic_atom": -41}, {"order": "spins opposed in all of the Fe–Fe pairs at 2.55 Å, all at 2.70 Å, all at 3.98 Å and all at 4.03 Å", "energy_meV_per_magnetic_atom": -4.6}, {"order": "parallel spins", "energy_meV_per_magnetic_atom": 0}]}, "ground_state": {"method": "r²SCAN", "program": "dft", "energy_above_hull_meV_per_atom": 26}, "notes_on_the_results": {"notes": ["By their coarse meshes of k-points, the list's energies can be several meV off.", "The polarisation is averaged over about 0.1 eV, and is negative since it favours the minority spin.", "The crystal's relaxation began in space group P-6 with 21 atoms in the primitive cell, and didn't keep that symmetry.", "The magnetic order is undecided, since the runs disagree on how the lowest states rank. One of them has a net moment of 5.4 μB per formula unit, and the values are for another. Spins are parallel out to 2.64 Å, and opposed in all of the Fe3–Fe8 pairs at 2.66 Å and in all of the Fe4–Fe6 pairs at 2.69 Å.", "This is the lowest state found from 105 collinear starts. The list's distances and energies, per Fe, are from rougher runs with fewer k-points, on one structure from earlier in the search, far from the final one. With the two compared states relaxed and with the full k-points, this state lies 62 meV per Fe below parallel spins. The order that is lowest in the list ends 8.3 meV per Fe above this one. The list leaves out further states, from −32 up.", "By our own fit to the orders' energies, the couplings compete. So a non-collinear order, which this search leaves out, may be lower."]}}